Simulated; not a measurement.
{"formula": "Ca4Mg3In2", "space_group": "P-3m1", "property": "relaxed structure and formation energy", "method": {"name": "r²SCAN", "program": "dft", "known_error": "On alloys and other crystals with few anions or none in our tests, it missed measured formation enthalpies by 0.05 eV per atom and volumes by 1.5% on average. Its competing phases and elements may have used any of our builds. Put on one zero, their energies agreed within 0.13 meV per atom in nine of ten, but about one magnetic run in fifty ended in another state."}, "notes": ["The hull is built from a list of measured and predicted phases of these elements, in the same method. Most of those were relaxed by a learned potential and then loosely by DFT, which in a few left the potential's cell as it was.", "The states at the Fermi level are averaged over about 0.1 eV.", "A label such as Ca1 counts that element's sites, in the structure's order.", "The formation energy is relative to fcc Ca, hcp Mg and tetragonal In.", "Our list of phases has no other structure of this formula, so none was compared."], "structure": {"cell": {"a": 5.41, "c": 10.366}, "sites": [["Ca", "2c", 0, 0, 0.3244], ["Ca", "2d", "1/3", "2/3", 0.124], ["Mg", "1a", 0, 0, 0], ["Mg", "2d", "1/3", "2/3", 0.5148], ["In", "2d", "1/3", "2/3", 0.8088]], "relaxed_in": "r²SCAN", "before_relaxation": {"source": "a calculated one from the Alexandria database", "space_group": "P-3m1", "cell": {"a": 5.44, "c": 10.28}, "sites": [["Ca", "2c", 0, 0, 0.325], ["Ca", "2d", "1/3", "2/3", 0.1219], ["Mg", "1a", 0, 0, 0], ["Mg", "2d", "1/3", "2/3", 0.5014], ["In", "2d", "1/3", "2/3", 0.8016]]}}, "values": {"formation_energy_eV_per_atom": -0.296, "energy_above_hull_meV_per_atom": 51, "cohesive_energy_eV_per_atom": 2.32, "band_gap_eV": 0.0, "states_at_fermi_level_per_eV_per_atom": 0.62, "unenhanced_sommerfeld_coefficient_mJ_per_K2_per_mol_of_atoms": 1.46, "density_g_per_cm3": 2.92, "volume_Å3_per_atom": 29.2, "magnetic_order": "none", "dimensions_of_bonding": 3, "is_polar": false, "nearest_neighbours_Å": {"Mg–In": 3.05, "Ca–In": 3.2, "Ca–Mg": 3.36}, "neighbours": {"Ca1": "7 Mg (1 at 3.36, 3 at 3.54 and 3 at 3.69 Å), 3 In at 3.42 Å and 4 Ca (1 at 3.64 and 3 at 3.75 Å)", "Ca2": "4 In (3 at 3.20 and 1 at 3.27 Å), 4 Mg (3 at 3.38 and 1 at 4.05 Å) and 6 Ca (3 at 3.75 and 3 at 4.05 Å)", "Mg1": "8 Ca (2 at 3.36 and 6 at 3.38 Å) and 6 In at 3.70 Å", "Mg2": "1 In at 3.05 Å, 3 Mg at 3.14 Å and 7 Ca (3 at 3.54, 3 at 3.69 and 1 at 4.05 Å)", "In": "4 Mg (1 at 3.05 and 3 at 3.70 Å) and 7 Ca (3 at 3.20, 1 at 3.27 and 3 at 3.42 Å)"}, "lowest_mixture_of_other_formulas": [{"formula": "Ca2Mg3In", "space_group": "P6_3/mmc", "share_of_atoms": 0.667, "formation_energy_eV_per_atom": -0.287, "structure_is_from": "our own calculations"}, {"formula": "Ca2In", "space_group": "Pnma", "share_of_atoms": 0.333, "formation_energy_eV_per_atom": -0.468, "structure_is_from": "the Materials Project"}], "energy_above_that_mixture_meV_per_atom": 51}, "notes_on_the_results": {"notes": ["DFT reaches this structure both by itself and after a learned potential has taken the relaxation's first steps. No distortion of lower symmetry was looked for, except any that an order of spins or orbitals brings, so the crystal may be unstable against one.", "No lower state came from starting with parallel or opposed spins."]}, "run_times": {"relaxation_and_ground_state": ["The learned potential PET-MAD, first guess at the structure, which DFT may not use (9 atoms): 13 s on 4 vCPUs (AMD EPYC).", "r²SCAN single point, 8 runs (9 atoms): from 8 s (192 k-points, light settings) to 21 s (196 k-points, spin-polarised, light settings) on 4 vCPUs, summing to 1.9 min.", "r²SCAN single point, 4 runs (18 atoms, spin-polarised, light settings): from 11 s (98 k-points) to 17 s (96 k-points) on 16 vCPUs (AMD EPYC), summing to 52 s.", "r²SCAN relaxation (9 atoms, 196 k-points, 5 steps): 11 s on 16 vCPUs (AMD EPYC).", "r²SCAN relaxation (9 atoms, 75 k-points, 4 steps): 10 s on 4 vCPUs (AMD EPYC).", "r²SCAN single point with band energies (9 atoms, 243 k-points, bands at 117 k-points): 9 s on 16 vCPUs (AMD EPYC).", "Together these used 28 vCPU-minutes."]}}